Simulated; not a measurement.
{"subject": "Diffusion of one Ta adatom on Mo(110), with half a layer of O in threefold hollows (2×1)", "series": ["Adatoms on Mo(110), with half a layer of O in threefold hollows (2×1), in which the adatom changes"], "substrate": "The cell has Mo₆₄O₈ and one adatom, in 10.89 × 10.89 Å at 109°, and is 23.3 Å high. The slab was cut from the bulk crystal, with 4 atomic layers. The lowest 2 are held at the bulk's places. Its lattice constants are r²SCAN+rVV10's. The pattern of O is borrowed from W(110). The clean slab was relaxed in each semilocal method, also from one random shake, which found nothing lower by over 0.02 eV.", "method": {"r²SCAN+rVV10": "Plane-wave PAW in the DFT code, with a cutoff of 570 eV (the middle of a smooth one), 3 × 3 k-points centred on Γ, Gaussian smearing of 0.15 eV extrapolated to zero, and a dipole correction. Spin is collinear, with a free moment. Each site and saddle is converged to 0.03 eV/Å on DFT's own forces, and each saddle's DFT curvature along its path is negative or nearly zero, unless a doubt says otherwise. Forces had an SCF tolerance of 1e-6 eV an atom, which is looser than the default. Each energy had the default, and the program's search for lower electronic states.", "rev-vdW-DF2": "Converged in the same way in the same cell, with a cutoff of 510 eV. Its points began at r²SCAN+rVV10's, and it had no search of its own for other sites or paths.", "RPBE": "Converged in the same way in the same cell, with a cutoff of 510 eV. r²SCAN+rVV10's points didn't give its barriers, so it had a search of its own, from those paths.", "search": "The learned potential PET-MAD-S v1.6.0, corrected to this case's 77 r²SCAN+rVV10 points, proposed the structures. From 18 unlike places it found 5 sites and traced 14 paths between sites. Exchange with the surface's atoms isn't covered. Every energy here is DFT's, but which sites a saddle joins, and the stability of each point in other directions, rest on that corrected potential.", "left_out": "The energies have no zero-point or thermal part, and no spin–orbit coupling. The cell is neutral, and the surface has no defects but those named."}, "known_errors": ["Against 87 measured barriers on flat faces, mostly of metals, r²SCAN+rVV10's median error is 26% (0.08 eV), more often too high than too low, which misses our mark of 20%. Between cases that share an adatom or a substrate and differ by over 0.1 eV, it has the right order in 169 of 186 pairs, with a mean error of 47% of the mean difference. The measurements have errors too, and those of different laboratories sometimes differ severalfold. Only 9 of them aren't on metals (Ge(001), Si(001), TiO2(110), graphene), and there the median error is 31% (0.09 eV), or 26% in PBEsol.", "Against 26 measured adsorption energies of metal atoms, nearly all on metals, r²SCAN+rVV10's median error is 26% (0.53 eV; always guessing the measured median gives 15%), and it binds too strongly in 21. That misses our mark of 10%.", "A harder search from other starts, begun on another potential, was made for 19 random cases of this sort (4 slower ones, on the less symmetric faces above all, had not ended, and may do worse). It changed 1 of 18 barriers by over 0.03 eV (+0.12 eV), and 3 more had a value in only one of the searches. Rearranged structures are only met by chance, and it met one over 0.1 eV below the usual search's lowest in 4 of those cases. In one its lowest site was 0.1 eV (3%) lower.", "Thicker or wider slabs of this sort weren't tried with an adatom."], "meanings": "An adsorption energy is from the clean slab and the free atom, and is negative where the atom binds. A barrier for hopping is the highest saddle on the lowest route that was found from the adatom's lowest site to a copy of it, less that site's energy. A structure counts as rearranged, and not as a site, if an atom of the slab has left its place, or if the adatom lies over 2 Å below where it would touch the slab from above (by covalent radii).", "doubts": ["Some of these results are doubtful; see the notes after them."], "energies_eV": {"barrier for hopping, in the easiest direction": {"r²SCAN+rVV10": 0.925, "rev-vdW-DF2": 0.827}, "barrier for hopping, in any other direction": {"r²SCAN+rVV10": 1.515, "rev-vdW-DF2": 1.456}, "adsorption energy": {"r²SCAN+rVV10": -6.892, "rev-vdW-DF2": -6.974, "RPBE": -6.188}, "adsorption energy in the rearranged structure": {"r²SCAN+rVV10": -7.049}}, "not_found": ["RPBE has no barrier for hopping in the easiest direction, as the paths that were tried lead down into a rearranged structure."], "agreement_between_methods": ["The barrier for hopping spans 0.098 eV among these 2 methods, or 11% of their mean size.", "The adsorption energy spans 0.786 eV among these 3 methods, or 12% of their mean size.", "They agree on the sign of each energy that more than one of them gives."], "routes_in_r²SCAN+rVV10": {"barrier for hopping, in the easiest direction": "On the corrected potential the route has 2 moves, of 1.7 and 1.1 Å, and advances by (-0.9, 2.6) Å. At its highest saddle it is mostly the surface's atoms that move.", "barrier for hopping, in any other direction": "On the corrected potential the route has 4 moves, of 0.6, 2.2, 2.6 and 1.1 Å, and advances by (4.5, 2.6) Å. At its highest saddle it is mostly the surface's atoms that move."}, "sites_and_saddles_in_r²SCAN+rVV10": {"lowest site": {"nearest_neighbours_A": "1 O at 1.90, 1 O at 1.93, 1 Mo at 2.56, 1 Mo at 2.58, 1 Mo at 2.96", "height_over_the_clean_slab's_outermost_atom_A": 0.78, "most_displaced_atom_of_the_slab": "O, by 1.29 Å, with its neighbours 1 Ta at 1.93, 1 Mo at 2.13 Å", "adatom's_Bader_charge_e": 1.34, "adatom's_Hirshfeld_moment_muB": 0.0, "change_in_the_work_function_eV": -0.55, "atoms_around_the_adatom_A": "Ta 0.00 0.00 0.00; O 0.49 -1.82 -0.21; O 1.02 1.61 -0.27; Mo 1.44 0.46 -2.06; Mo -1.54 0.32 -2.05; Mo -0.63 -2.16 -1.92; Mo 0.41 2.86 -1.89; Mo 2.15 -2.25 -1.75; O -0.98 3.80 -0.75; Mo -2.35 2.88 -1.93"}, "saddle of the hop in the easiest direction": {"energy_over_the_lowest_site_eV": 0.925, "nearest_neighbours_A": "1 O at 1.89, 1 O at 1.94, 1 Mo at 2.55, 1 Mo at 2.61, 1 Mo at 2.94", "height_over_the_clean_slab's_outermost_atom_A": 0.81, "most_displaced_atom_of_the_slab": "O, by 1.37 Å, with its neighbours 1 Ta at 1.94, 1 Mo at 2.13 Å", "adatom's_Bader_charge_e": 1.39, "adatom's_Hirshfeld_moment_muB": 0.0, "change_in_the_work_function_eV": -0.52, "adatom's_rough_share_of_the_motion_along_the_path": 0.01, "atoms_around_the_adatom_A": "Ta 0.00 0.00 0.00; O 0.50 -1.81 -0.22; O 1.06 1.60 -0.27; Mo 1.37 0.54 -2.09; Mo -1.58 0.30 -2.06; Mo -0.68 -2.10 -1.95; O -1.21 2.95 -0.54; Mo 0.33 2.97 -1.82; Mo 2.09 -2.17 -1.80"}, "saddle of the hop in another direction": {"energy_over_the_lowest_site_eV": 1.515, "nearest_neighbours_A": "1 O at 2.01, 1 O at 2.06, 1 Mo at 2.45, 1 Mo at 2.52", "height_over_the_clean_slab's_outermost_atom_A": 0.74, "most_displaced_atom_of_the_slab": "O, by 0.79 Å", "adatom's_Bader_charge_e": 1.31, "adatom's_Hirshfeld_moment_muB": 0.0, "change_in_the_work_function_eV": -0.72, "adatom's_rough_share_of_the_motion_along_the_path": 0.13, "atoms_around_the_adatom_A": "Ta 0.00 0.00 0.00; O 1.85 -0.63 -0.45; O 0.94 1.76 -0.51; Mo -0.47 1.20 -2.09; Mo 0.37 -1.55 -1.95; O -2.93 -0.44 -0.40; Mo 2.36 0.97 -1.85; Mo -2.14 -1.57 -1.81; Mo -3.04 0.98 -1.81; Mo 3.26 -1.57 -1.80"}, "other site 1": {"energy_over_the_lowest_site_eV": 0.114, "nearest_neighbours_A": "1 O at 1.86, 1 O at 1.87, 1 Mo at 2.54, 1 Mo at 2.71, 1 Mo at 3.01", "height_over_the_clean_slab's_outermost_atom_A": 0.87, "most_displaced_atom_of_the_slab": "O, by 1.34 Å, with its neighbours 1 Ta at 1.86 Å", "adatom's_Bader_charge_e": 1.41, "adatom's_Hirshfeld_moment_muB": 0.0, "change_in_the_work_function_eV": -0.72, "atoms_around_the_adatom_A": "Ta 0.00 0.00 0.00; O 1.85 0.04 -0.18; O -0.45 1.79 -0.33; Mo -0.71 -1.12 -2.17; Mo 1.22 1.43 -1.95; Mo -1.60 1.51 -2.06; Mo 2.20 -1.13 -1.90; O 1.71 -2.81 -0.80; Mo -3.30 -1.18 -1.98; Mo 0.25 -3.57 -2.00"}, "rearranged structure": {"energy_over_the_lowest_site_eV": -0.157, "nearest_neighbours_A": "1 O at 1.82, 1 O at 2.03, 1 Mo at 2.59, 1 Mo at 2.66, 1 Mo at 2.91", "height_over_the_clean_slab's_outermost_atom_A": 0.83, "most_displaced_atom_of_the_slab": "O, by 1.64 Å, with its neighbours 1 Ta at 1.82 Å", "adatom's_Bader_charge_e": 1.31, "adatom's_Hirshfeld_moment_muB": 0.0, "change_in_the_work_function_eV": -0.44, "atoms_around_the_adatom_A": "Ta 0.00 0.00 0.00; O 1.52 -0.95 0.29; O -0.40 1.89 -0.62; Mo 0.97 1.14 -2.11; Mo -1.00 -1.37 -2.05; Mo 1.86 -1.47 -1.68; Mo -1.89 1.20 -2.03; O 1.33 -3.26 -0.78; Mo 0.02 3.63 -1.94; Mo 0.02 -0.17 -4.19"}}, "in_the_other_searches": {"RPBE": {"lowest site": {"nearest_neighbours_A": "1 O at 1.90, 1 O at 1.94, 1 Mo at 2.60, 1 Mo at 2.61, 1 Mo at 2.98", "size_of_the_adatom's_moment_muB": 0.0}}}, "clean_surface": {"work_function_eV": {"r²SCAN+rVV10": 5.16, "rev-vdW-DF2": 5.37, "RPBE": 5.03}, "top_layer's_d_band_centre_from_the_Fermi_level_eV": {"r²SCAN+rVV10": {"Mo": -0.33}}}, "free_atom": {"moment_muB": {"r²SCAN+rVV10": 3.0, "rev-vdW-DF2": 3.0, "RPBE": 3.0}}, "notes_on_the_results": {"doubts": ["The search met a structure in which the atom has gone beneath the surface, or displaced or reacted with its atoms, and which is 0.16 eV lower in r²SCAN+rVV10 and 0.40 eV lower in RPBE. So any barriers are those of a metastable adatom, and the barrier to that structure, which wasn't calculated, may be lower.", "In r²SCAN+rVV10 a path between sites that is lower than the hop leads down into a rearranged structure, on the corrected potential. It wasn't counted as a hop, so the atom may well sink or react before it hops, and no rates are given."]}, "run_times": ["r²SCAN+rVV10 relaxation of a clean slab (72 atoms): 1,120 s on 16 vCPUs (AMD EPYC).", "search for sites and paths on the learned potential PET-MAD-S v1.6.0 (73 atoms): 761 s on 8 vCPUs (AMD EPYC).", "r²SCAN+rVV10 single points that steer the search in the DFT code, 20 runs (73 atoms): 16 to 30 s each on one H100.", "search for sites and paths on the learned potential PET-MAD-S v1.6.0, corrected to the DFT points so far, 8 runs (73 atoms): 151 to 1,882 s each on 8 vCPUs (AMD EPYC, Intel Xeon).", "search for sites and paths on the learned potential PET-MAD-S v1.6.0, corrected to the DFT points so far, 2 runs (73 atoms): 313 to 756 s each on 16 vCPUs (Intel Xeon).", "r²SCAN+rVV10 points that settle a minimum, and its search for lower states, in the DFT code, 4 runs (73 atoms): 62 to 142 s each on one H100.", "r²SCAN+rVV10 points that settle a saddle, and its search for lower states, in the DFT code, 6 runs (73 atoms): 71 to 92 s each on one H100.", "r²SCAN+rVV10 single point of a clean slab, with the search for lower states, in the DFT code (72 atoms): 972 s on 16 vCPUs (AMD EPYC).", "r²SCAN+rVV10 states of a free atom in the DFT code (1 atoms): 64 s on 8 vCPUs (AMD EPYC).", "rev-vdW-DF2 relaxation of a clean slab, 2 runs (72 atoms): 62 to 429 s each on 16 vCPUs (AMD EPYC, Intel Xeon).", "rev-vdW-DF2 single point of a clean slab, with the search for lower states, in the DFT code (72 atoms): 368 s on 16 vCPUs (Intel Xeon).", "rev-vdW-DF2 states of a free atom in the DFT code (1 atoms): 44 s on 8 vCPUs (AMD EPYC).", "rev-vdW-DF2 points that settle a minimum, and its search for lower states, in the DFT code, 2 runs (73 atoms): 41 to 51 s each on one H100.", "rev-vdW-DF2 points that settle a saddle, and its search for lower states, in the DFT code, 4 runs (73 atoms): 44 to 77 s each on one H100.", "RPBE relaxation of a clean slab, 2 runs (72 atoms): 64 to 455 s each on 16 vCPUs (AMD EPYC, Intel Xeon).", "RPBE single point of a clean slab, with the search for lower states, in the DFT code (72 atoms): 380 s on 16 vCPUs (Intel Xeon).", "RPBE states of a free atom in the DFT code (1 atoms): 22 s on 8 vCPUs (AMD EPYC).", "RPBE points that settle a minimum, and its search for lower states, in the DFT code, 7 runs (73 atoms): 39 to 108 s each on one H100.", "RPBE points that settle a saddle, and its search for lower states, in the DFT code, 7 runs (73 atoms): 38 to 154 s each on one H100.", "RPBE single points that steer the search in the DFT code, 8 runs (73 atoms): 9 to 33 s each on one H100."]}